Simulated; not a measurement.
{"formula": "PbFeP2O7", "space_group": "P2_1/c", "property": "Bader charges", "method": {"name": "r²SCAN+U (U = 2.5 eV on Fe), with Bader's analysis of the density", "program": "our DFT code", "known_error": "In our tests on over 100 crystals, our DFT code's and VASP's mean charges of an element differed by 0.01 e in the median, and by about 0.3 e at most, in perchlorates, where our DFT code's match a calculation with all the electrons."}, "notes": ["Sites are numbered by element in the order of the structure's list, and are given only where an element's atoms differ by 0.05 e or more.", "A Bader charge is not an oxidation state: in a salt it's usually smaller, and in an alloy it also counts how the atoms share the space.", "Our own script averages the atoms' charges, and gives any maximum of the density on a bond between two like atoms of a non-metal or metalloid to those atoms.", "The values leave out spin–orbit coupling.", "The remaining notes are on the crystal's structure and ground state.", "In our tests on oxides, the gap in r²SCAN with a U missed measured ones by 0.5 eV on average, and was about as often too wide as too narrow.", "With spin–orbit coupling a gap in r²SCAN+U is usually too narrow, so it needn't be nearer the real one than the gap without.", "r²SCAN+U can choose the wrong magnetic order, or give one to a crystal that really has none."], "caution": "The crystal's structure or ground state is in some doubt; see the notes after the results.", "values": {"mean_charges_e": {"Pb": 1.57, "Fe": 1.53, "P": 3.87, "O": -1.55}, "charges_of_unlike_sites_e": {"O1": -1.54, "O2": -1.54, "O3": -1.61, "O4": -1.53, "O5": -1.54, "O6": -1.54, "O7": -1.55}, "mean_basin_volumes_Å3": {"Pb": 21.0, "Fe": 10.9, "P": 2.8, "O": 15.2}}, "structure": {"cell": {"a": 5.405, "b": 8.323, "c": 13.858, "beta": 112.07}, "sites": [["Pb", "4e", 0.0654, 0.1745, 0.2788], ["Fe", "4e", 0.4272, 0.1488, 0.6059], ["P", "4e", 0.2013, 0.6997, 0.0176], ["P", "4e", 0.413, 0.5384, 0.6629], ["O", "4e", 0.0688, 0.1708, 0.4747], ["O", "4e", 0.2015, 0.6855, 0.908], ["O", "4e", 0.2809, 0.6157, 0.5489], ["O", "4e", 0.2875, 0.0637, 0.7997], ["O", "4e", 0.2908, 0.621, 0.7331], ["O", "4e", 0.3335, 0.1376, 0.1509], ["O", "4e", 0.4203, 0.5968, 0.0963]], "relaxed_in": "r²SCAN+U (U = 2.5 eV on Fe)", "starting_structure": "a calculated one from the Materials Project"}, "ground_state": {"method": "r²SCAN+U", "program": "our DFT code", "energy_above_hull_meV_per_atom": 0, "magnetic_order": "antiferromagnetic"}, "notes_on_the_results": {"notes": ["The remaining notes are on the crystal's structure and ground state.", "The ground state's band edges weren't searched for again with spin–orbit coupling, so its gap with that may be too wide."]}, "run_times": {"this_property": ["Our DFT code, r²SCAN+U single point with Bader charges (44 atoms, 72 k-points, spin-polarised): 3.8 min on 16 vCPUs (AMD EPYC)."]}}